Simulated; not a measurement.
{"fragment": "Cu(cyclo[CH2CH2CHCHCH2CHCHCH])(hfac)", "formula": "CuC13H12O2F6", "abbreviations": {"hfac": "hexafluoroacetylacetonate, C5HO2F6"}, "face": "Cu(111)", "about": "Part of a network of reactions for the thermal atomic layer deposition of Cu on itself. The slab was cut from the crystal at rev-vdW-DF2's lattice (a = 3.608 Å), and is 6.2 Å thick, with its lowest 50% of atoms held. In rev-vdW-DF2's tests of this slab with Cl, CO and an adatom, a finer k-mesh than the energies' moved an energy of adsorption by up to 0.02 eV (1.4%), a wider cell (where the site was the same) by 0.03 eV (2.2%), and more held layers by 0.04 eV (3.0%), where the percentages are of those energies' mean size.", "method": "Plane-wave PAW DFT. rev-vdW-DF2 made the structures and vibrations, from starts that learned potentials proposed, and r²SCAN+rVV10, optB88-vdW and RPBE are single points on those structures. optB88-vdW is close kin to rev-vdW-DF2, so their agreement shows little, and RPBE has no dispersion, so it binds large fragments too weakly. A star marks what is adsorbed. Each fragment is alone in its cell on a clean face, where a film that grows is crowded and rough. Energies are electronic, with no zero-point energy unless they say so. The slab is Cu100, with its lowest 50 atoms held, in a cell of 1.41 nm² by 25 Å, with a dipole correction. Its k-mesh is 2×2 shifted for structures and 3×3 shifted for energies, which are extrapolated from a Gaussian smearing of 0.2 eV. Each energy had a search for lower electronic states. rev-vdW-DF2's also tested for a magnet, and the other methods have spin only where it found one. Free molecules and solids were relaxed in rev-vdW-DF2 too, in cells and meshes of their own, and each method has one cutoff for them and the slab. Atoms count as bonded within 1.22 times the sum of their covalent radii plus 0.1 Å, and hollows of different stacking aren't told apart. Wavenumbers are with the slab held still, so by the reduced mass the stretch of a bond to one of its atoms is too low, by up to about half where that atom is much the lighter.", "search": "The learned potential PET-MAD relaxed 112 starts, which were made by docking it at random sites. It then tried 96 changes to the lowest. Another learned potential relaxed 144 more starts. DFT relaxed 4 of the proposed structures.", "known_errors": ["Against 9 binding energies of H, O and small molecules on Ru, Rh and Ir, derived from measurements, the mean absolute error was 0.33 eV (29% of the mean size) in rev-vdW-DF2, 0.49 (43%) in r²SCAN+rVV10, 0.33 (29%) in optB88-vdW and 0.29 (25%) in RPBE. In rev-vdW-DF2, all of them were too strong. RPBE's error is mostly that of NH₃ and two alkanes, which it binds too weakly or not at all. In rev-vdW-DF2, 7 differences between them of over 0.2 eV (0.61 on average) were 25% off, and 100% had the right sign. So rev-vdW-DF2 missed our pass mark (0.2 eV and 25%, with differences under 50% off and 85% right in sign). Trends between faces are barely tested. No measured case had a halogen, a precursor or a large ligand, or was on Mo or a compound.", "In all 26 whole reactions that were checked against tabulated enthalpies (of metal halides, carbonyls and RuO₄), all four methods put the way from the gaseous precursor to the film too far uphill, by a mean 1.6 to 1.9 eV a molecule (47% to 57% of the mean size). Their spread doesn't show this error, and how it's shared among the steps is unknown.", "A random 75 early fragments were searched again, about three times as hard and from another seed. In rev-vdW-DF2 that found a state over 0.1 eV lower (3% of a mean formation energy) in 6 of them, by at most 0.8 eV. The larger ones among them had had about 50 to 65 starts on PET-MAD, where later ones have 112."], "first_starts_that_became_something_else_on_PET-MAD": {"Cu(cyclo[CH2CH2CHCHCH2CHCHCH])* + hfac*": 10, "Cu(hfac)* + cyclo[CH2CH2CHCHCH2CHCHCH]*": 1, "Cu(cyclo[CCHCH2CH2CH2CHCH2CH])(hfac)*": 1, "Cu(cyclo[CH(OC(CF3)(CHC(CF3)(O)))CH2CHCHCHCH2CH2CH])*": 1, "others": 1}, "formation_energy_eV": {"reaction": "Cu(solid) + 13 CH4(g) + 2 H2O(g) + 6 HF(g) → Cu(cyclo[CH2CH2CHCHCH2CHCHCH])(hfac)* + 25 H2(g)", "rev-vdW-DF2": 17.56, "r²SCAN+rVV10": 18.78, "optB88-vdW": 16.88, "RPBE": 22.95, "range": "6.07 eV, 32% of their mean size (1.90 eV without RPBE)", "signs": "agree"}, "in_rev-vdW-DF2": {"bonded": "Cu to 3 Cu; C to 1 Cu", "bonds_to_the_slab_Å": {"Cu1–Cu(s)": [2.43, 2.46, 2.53], "C4–Cu(s)": [2.15]}, "own_bonds_Å": {"C2–C4": 1.42, "C4–C6": 1.52, "C6–C9": 1.51, "C9–C11": 1.36, "C11–C13": 1.5, "C13–C16": 1.53, "Cu1–C19": 2.15, "C2–C19": 1.41, "C16–C19": 1.52, "Cu1–O21": 2.13, "O21–C22": 1.26, "C22–C23": 1.41, "C23–C25": 1.4, "Cu1–O26": 2.08, "C25–O26": 1.26, "C25–C27": 1.55, "C27–F28": 1.36, "C27–F29": 1.36, "C27–F30": 1.35, "C22–C31": 1.55, "C31–F32": 1.36, "C31–F33": 1.36, "C31–F34": 1.35}, "bader_charge_e": -0.44, "bader_charges_e": {"Cu1": 0.49, "C2": -0.05, "C4": -0.13, "C6": 0.05, "C9": -0.09, "C11": -0.08, "C13": 0.04, "C16": 0.06, "C19": -0.14, "O21": -1.12, "C22": 0.86, "C23": -0.06, "C25": 0.85, "O26": -1.12, "C27": 1.73, "F28": -0.62, "F29": -0.64, "F30": -0.64, "C31": 1.72, "F32": -0.64, "F33": -0.62, "F34": -0.64}, "work_function_eV": {"clean": 5.04, "with_it": 4.71}, "d_band_centre_of_the_bonded_atoms_when_clean_eV": -2.45, "largest_move_of_a_slab_atom_Å": 0.2, "wavenumbers_cm-1": "14 25 29 33 37 40 51 65 70 72 83 93 101 109 118 124 136 154 177 195 210 221 241 246 263 279 287 291 296 326 356 375 430 445 486 501 537 548 550 555 627 640 676 694 697 708 709 740 743 777 780 790 810 854 878 920 922 945 961 1008 1017 1052 1058 1061 1068 1105 1119 1128 1137 1152 1188 1197 1214 1232 1259 1263 1308 1313 1333 1352 1374 1376 1395 1403 1433 1460 1469 1506 1575 1594 2855 2895 2912 2929 2933 2955 2959 2963 2967 2978 2991 3130", "poses_and_their_eV_above_it_on_the_structures_mesh": [["Cu to 3 Cu; C to 1 Cu", 0.0], ["Cu to 3 Cu; C to 1 Cu", 0.03]], "structure_Å": "Cu1 0.00 0.00 1.98; C2 1.36 -2.60 2.59; H3 2.34 -2.16 2.33; C4 1.26 -3.99 2.32; H5 2.26 -4.46 2.30; C6 0.22 -4.90 2.94; H7 0.56 -5.94 2.76; H8 0.24 -4.77 4.04; C9 -1.21 -4.83 2.47; H10 -1.65 -5.80 2.21; C11 -2.12 -3.81 2.57; H12 -3.15 -4.08 2.30; C13 -2.03 -2.45 3.21; H14 -2.88 -2.41 3.91; H15 -2.25 -1.66 2.46; C16 -0.77 -2.07 3.99; H17 -1.04 -1.19 4.59; H18 -0.53 -2.86 4.72; C19 0.48 -1.70 3.21; H20 1.04 -0.85 3.65; O21 1.23 1.46 2.92; C22 0.77 2.56 3.32; C23 -0.58 2.93 3.48; H24 -0.80 3.95 3.80; C25 -1.64 2.02 3.38; O26 -1.61 0.81 3.02; C27 -3.03 2.52 3.84; F28 -3.18 2.32 5.18; F29 -3.21 3.85 3.61; F30 -4.03 1.86 3.22; C31 1.82 3.61 3.75; F32 1.46 4.88 3.41; F33 1.97 3.60 5.10; F34 3.03 3.37 3.21; Cu(s) -0.07 -1.69 0.10; Cu(s) -1.36 0.48 -0.02; Cu(s) 1.25 0.47 -0.05; Cu(s) 1.22 -3.99 0.17"}, "doubts": ["Some of these results are doubtful; see the notes after them."], "notes_on_the_results": {"doubts": ["In DFT 1 of its 4 starts didn't stay whole, and the lowest of those became Cu(hfac)* + cyclo[CH2CH2CHCHCH2CHCHCH]*, so this minimum may be a high and short-lived one, whose energy is no guide to how strongly the face binds it."]}, "run_times": ["a search for a fragment's poses with the learned potential PET-MAD (134 atoms): 1,946 s on 16 vCPUs (AMD EPYC).", "relaxations with a learned potential, and not DFT (134 atoms): 46 s on one shared H100.", "rev-vdW-DF2 relaxation of a slab, 5 runs (100 to 134 atoms): 52 to 2,382 s each on 16 vCPUs (AMD EPYC, Intel Xeon).", "rev-vdW-DF2 single point on a slab, with a search for lower electronic states, 3 runs (100 to 134 atoms): 39 to 1,000 s each on 16 vCPUs (AMD EPYC, Intel Xeon).", "r²SCAN+rVV10 single point on a slab, with a search for lower electronic states, 2 runs (100 to 134 atoms): 264 to 656 s each on 16 vCPUs (AMD EPYC, Intel Xeon).", "optB88-vdW single point on a slab, with a search for lower electronic states, 2 runs (100 to 134 atoms): 153 to 194 s each on 16 vCPUs (AMD EPYC, Intel Xeon).", "RPBE single point on a slab, with a search for lower electronic states, 2 runs (100 to 134 atoms): 73 to 118 s each on 16 vCPUs (AMD EPYC, Intel Xeon).", "rev-vdW-DF2 force constants of an adsorbate by finite differences in the DFT code, 6 runs (134 atoms): 887 to 1,469 s each on 16 vCPUs (AMD EPYC, Intel Xeon)."]}